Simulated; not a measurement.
{"formula": "La2MnTiO6", "space_group": "P2_1/c", "property": "Bader charges", "method": {"name": "r²SCAN+U (U = 1.7 eV on Mn and 1.4 eV on Ti), with Bader's analysis of the density", "program": "our DFT code", "known_error": "In our tests on over 100 crystals, our DFT code's and VASP's mean charges of an element differed by 0.01 e in the median, and by about 0.3 e at most, in perchlorates, where our DFT code's match a calculation with all the electrons."}, "notes": ["A Bader charge is not an oxidation state: in a salt it's usually smaller, and in an alloy it also counts how the atoms share the space.", "Our own script averages the atoms' charges, and gives any maximum of the density on a bond between two like atoms of a non-metal or metalloid to those atoms.", "The remaining notes are on the crystal's structure and ground state.", "In our tests on oxides of divalent Mn or Ni, the gap in r²SCAN with a U was mostly too narrow, by up to 1.8 eV.", "r²SCAN+U can choose the wrong magnetic order, or give one to a crystal that really has none."], "values": {"mean_charges_e": {"La": 2.15, "Mn": 1.53, "Ti": 2.35, "O": -1.36}, "mean_basin_volumes_Å3": {"La": 17.8, "Mn": 9.2, "Ti": 6.7, "O": 12.7}}, "structure": {"cell": {"a": 5.606, "b": 5.723, "c": 9.736, "beta": 125.04}, "sites": [["La", "4e", 0.259, 0.0447, 0.7492], ["Mn", "2a", 0, 0, 0], ["Ti", "2d", 0.5, 0, 0.5], ["O", "4e", 0.1718, 0.0281, 0.2621], ["O", "4e", 0.2644, 0.6944, 0.0457], ["O", "4e", 0.3576, 0.2181, 0.0502]], "relaxed_in": "r²SCAN+U (U = 1.7 eV on Mn and 1.4 eV on Ti)", "starting_structure": "a calculated one from the Materials Project"}, "ground_state": {"method": "r²SCAN+U", "program": "our DFT code", "energy_above_hull_meV_per_atom": 0, "magnetic_order": "antiferromagnetic"}, "run_times": {"this_property": ["Our DFT code, r²SCAN+U single point with Bader charges (40 atoms, 80 k-points, spin-polarised): 58 s on 16 vCPUs (AMD EPYC)."]}}